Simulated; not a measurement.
{"formula": "MoSe2", "space_group": "R3m", "property": "relaxed structure and formation energy", "method": {"name": "r²SCAN+rVV10", "program": "dft", "known_error": "On layered crystals in our tests, it missed measured formation enthalpies by 0.08 eV per atom and volumes by 1.9% on average. Its competing phases and elements may have used one too. Put on one zero, their energies agreed within 0.13 meV per atom in nine of ten, but about one magnetic run in fifty ended in another state."}, "notes": ["A learned potential took the relaxation's first steps, and DFT finished it. No distortion of lower symmetry was looked for, except any that an order of spins or orbitals brings, so the crystal may be unstable against one.", "The hull is built from a list of measured and predicted phases of these elements, in the same method. Most of those were relaxed by a learned potential and then loosely by DFT, which in a few left the potential's cell as it was.", "In our tests the cohesive energies of 22 transition metals missed by 0.4 eV per atom on average, and a compound carries its elements' errors in proportion.", "A label such as Se1 counts that element's sites, in the structure's order.", "The formation energy is relative to bcc Mo and trigonal Se.", "The relaxed crystal is itself among the listed phases, one from the Materials Project."], "caution": "Some of these results are doubtful; see the notes after them.", "values": {"formation_energy_eV_per_atom": -0.754, "energy_above_hull_meV_per_atom": 0, "cohesive_energy_eV_per_atom": 4.56, "band_gap_eV": 1.0, "gap_is_direct": false, "least_direct_gap_eV": 1.55, "density_g_per_cm3": 6.81, "volume_Å3_per_atom": 20.64, "magnetic_order": "none", "dimensions_of_bonding": 2, "is_polar": true, "nearest_neighbours_Å": {"Mo–Se": 2.53}, "neighbours": {"Mo": "6 Se at 2.53 Å and 6 Mo at 3.31 Å [MoSe₆ trigonal prism]", "Se1": "3 Mo at 2.53 Å", "Se2": "3 Mo at 2.53 Å"}, "lowest_mixture_of_other_formulas": [{"formula": "Mo5Se8", "space_group": "C2/m", "share_of_atoms": 0.867, "formation_energy_eV_per_atom": -0.593, "structure_is_by_analogy": true}, {"formula": "Se", "share_of_atoms": 0.133}], "energy_above_that_mixture_meV_per_atom": -240}, "measured": ["Measured on MoSe2 (P63/mmc): cohesive energy 4.55 eV per atom (heats of formation).", "Measured on MoSe2 (hexagonal, P63/mmc): density 6.9 g/cm³ (298 K).", "Measured on MoSe2 (2H, P63/mmc): density 6.9 g/cm³.", "Measured on MoSe2 (P63/mmc): formation enthalpy -234.4 kJ/mol (298 K, fluorine combustion calorimetry).", "Measured on MoSe2 (P63/mmc): formation enthalpy -234.2 kJ/mol (powder, 298.15 K, fluorine-combustion calorimetry).", "Measured on MoSe2 (P63/mmc): formation enthalpy -234.2 kJ/mol, or -0.8091 eV/atom (powder, 298.15 K, fluorine-combustion calorimetry).", "Measured on MoSe2 (R3m): optical gap 1.54 eV (nanostructure, 1 layer, photoluminescence).", "Measured on MoSe2 (3-layer polytype, R3m): optical gap 1.51 eV (nanostructure, 2 layers, photoluminescence).", "Measured on MoSe2 (P63/mmc): smallest direct gap 1.42 eV (bulk).", "Measured on MoSe2 (2H, P63/mmc): smallest direct gap 1.69 eV (single crystal, 77 K, A exciton series limit, E perpendicular to c, exciton absorption series)."], "structure": {"cell": {"a": 3.308, "c": 19.602}, "sites": [["Mo", "3a", 0, 0, 0], ["Se", "3a", 0, 0, 0.2489], ["Se", "3a", 0, 0, 0.4178]], "relaxed_in": "r²SCAN+rVV10", "before_relaxation": {"source": "a calculated one from the Open Quantum Materials Database", "space_group": "R3m", "cell": {"a": 3.33, "c": 19.817}, "sites": [["Mo", "3a", 0, 0, 0], ["Se", "3a", 0, 0, 0.2491], ["Se", "3a", 0, 0, 0.4176]]}}, "notes_on_the_results": {"notes": ["Through its 6 Se, Mo shares edges with 6 Mo.", "The strongest bonds, judged by their lengths, form layers, and the shortest contact between those is Se–Se at 3.75 Å.", "Another structure of this formula, one from the Materials Project in space group P6_3/mmc, lies 6 meV per atom above the crystal.", "No moments survive from a start with parallel spins.", "The band gap is indirect, from the zone-boundary point k = (0, 0, 1.5) to a point near k = (0.19, 0.19, 0). The least direct gap lies at a point near k = (0.33, 0.33, 0.25). Here k is in the reciprocal axes of the conventional cell.", "At its size, the gap in r²SCAN+rVV10 is typically 20 to 40% too narrow, by our tests, and can be under half the real one."]}, "run_times": {"relaxation_and_ground_state": ["r²SCAN+rVV10 single point (3 atoms, 196 k-points, spin-polarised): 5 s on 4 vCPUs (AMD EPYC).", "r²SCAN+rVV10 relaxation, 3 runs (3 atoms): from 3 s (196 k-points, 2 steps) to 7 s (722 k-points, 4 steps) on 4 vCPUs (AMD EPYC), summing to 15 s.", "r²SCAN+rVV10 single point with band energies, 3 runs (3 atoms, 196 k-points): from 3 s (bands at 19 k-points) to 5 s (bands at 112 k-points) on 4 vCPUs (AMD EPYC), summing to 11 s.", "Together these used 2.1 vCPU-minutes."]}}